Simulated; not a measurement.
{"material": "amorphous Zn₆₄Sn₃₆ oxide", "family": "amorphous oxide semiconductors", "design": {"base": "Zn", "second": "Sn", "second_percent": 36, "third": null, "third_percent": 0, "fourth": null, "fourth_percent": 0}, "nominal_atomic_percent": {"O": 57.63, "Sn": 15.25, "Zn": 27.12}, "method": "One cell of this glass, which learned potentials quenched from the melt and DFT then relaxed. One cell's values scatter about the glass's. Springs kept the hot anions from pairing. So fast a quench leaves more disorder than a real glass has, and the composition may really crystallise or unmix. VASP then calculated the cells in r²SCAN+rVV10 at one k-point, without spin. A cell counts as relaxed if no force is over 0.15 eV/Å. A learned potential proposes how the ions follow a strain or a field, and directions in which it slides are pinned. That can leave one cell's modulus a fifth too high. The moduli are Voigt's averages, an upper bound. Neighbours are counted within 1.32 times the cation's usual distance to its three nearest anions, and their means are over the cations. The mean bond length averages each kind of bond's median. The formation energy is from the elements' crystals and molecules, whose runs had their own cutoff and k-meshes, with no correction. The electrons' responses are plain r²SCAN's. ε∞ is from our DFT code, by perturbation theory on a 3×3×3 mesh, with the cells as VASP had relaxed them. The ions' part of κ is VASP's, with Born charges from a finite field at one k-point. The spectrum is VASP's, of independent electrons on a 3×3×3 mesh, with the empty bands raised by HSE06's shift. Tauc's line is fitted where α is 30,000 to 200,000 per cm, and no gap is given where it ends well below the cells' lowest transitions. The index is at 633 nm, from our DFT code's ε∞, with that spectrum's dispersion.", "check_against_measurements": {"summary": "Against measurements on dense films and bulk glasses of oxides and oxynitrides, this method's mean error, and its root-mean-square error in a change, were: density 1% low and 5% (45 cases); Young's modulus 18% low and 21% (29 cases); index 1% high and 3% (34 cases); dielectric constant κ 3% low and 37% (76 cases); Tauc gap 13% low and 23% (31 cases, and 1 with no value). Over amorphous materials of all sorts, they were 1% high and 2% for 50 bond lengths, and 1% high and 13% for 53 coordination numbers. No formation energy or thermal conductivity was compared. Those cases had ε∞ from VASP's finite field at one k-point, so the index and κ with our DFT code's ε∞ haven't been compared with measurements.", "properties": {"density": {"bar": "met", "least_change_taken_as_resolved": "12%"}, "Young's modulus": {"bar": "missed, with an error in a change of 21% (23% among films), against a bar of 11% and 64% for predicting no change", "least_change_taken_as_resolved": "26%"}, "refractive index": {"bar": "missed, with an error in a change of 4.1% among films, against a bar of 3.5% and 19% for predicting no change", "least_change_taken_as_resolved": "7%"}, "dielectric constant κ": {"bar": "missed, with an error in a change of 37% (45% among films), against a bar of 15% and 90% for predicting no change", "least_change_taken_as_resolved": "57%"}, "mean bond length": {"bar": "missed, with an error in a change of 2.7% among films, against a bar of 2% and 22% for predicting no change", "least_change_taken_as_resolved": "4%"}, "mean coordination number": {"bar": "missed, with an error in a change of 13% (15% among films), against a bar of 10% and 69% for predicting no change", "least_change_taken_as_resolved": "17%"}}}, "atoms_in_the_cell": {"O": 57, "Sn": 15, "Zn": 27}, "density_g_per_cm3": 6.182, "youngs_modulus_gpa": 113.555, "mean_coordination": 4.905, "mean_bond_length_angstrom": 2.039, "formation_energy_ev_per_atom": -1.658, "static_dielectric_constant": 14.167, "refractive_index": 2.141, "bulk_modulus_gpa": 88.737, "shear_modulus_gpa": 44.126, "electronic_dielectric_constant": 4.331, "hse06_gap_between_levels_at_gamma_ev": 2.287, "failures": [], "structure_from_the_learned_potential": {"cubic_cell_side_angstrom": 10.631, "positions_angstrom": {"O": [[9.603, 8.574, 0.594], [10.296, 5.743, 1.261], [0.866, 0.696, 1.336], [7.803, 6.359, 0.387], [10.477, 5.381, 6.184], [10.176, 2.392, 6.874], [4.032, 7.97, 1.406], [0.464, 6.233, 3.636], [4.973, 3.668, 10.007], [4.618, 4.338, 7.239], [9.638, 0.419, 5.158], [5.375, 5.638, 1.704], [0.484, 3.029, 3.593], [1.422, 8.426, 1.629], [5.198, 4.96, 4.591], [7.477, 5.134, 6.054], [8.974, 0.817, 2.13], [6.493, 8.978, 1.494], [8.801, 7.759, 8.397], [6.487, 2.409, 5.699], [6.188, 2.593, 2.813], [7.918, 3.156, 0.386], [7.767, 5.242, 3.003], [7.637, 7.994, 5.814], [2.503, 5.929, 1.417], [2.218, 4.531, 8.904], [8.596, 2.802, 4.518], [2.761, 9.586, 10.295], [3.911, 6.765, 9.509], [3.892, 2.139, 4.731], [2.401, 1.681, 9.383], [10.347, 2.385, 9.613], [2.542, 5.543, 6.177], [5.063, 7.492, 6.814], [5.283, 10.065, 9.518], [4.238, 10.188, 2.804], [4.378, 1.36, 0.988], [2.176, 7.878, 6.958], [2.879, 4.733, 3.607], [7.561, 10.568, 7.288], [8.48, 7.817, 3.094], [10.593, 10.212, 8.884], [0.848, 7.473, 9.546], [4.751, 1.519, 7.956], [2.799, 7.726, 4.231], [7.28, 10.308, 4.207], [4.907, 9.976, 5.709], [2.298, 2.883, 6.731], [7.561, 2.546, 8.061], [9.859, 5.048, 9.169], [2.03, 0.087, 7.235], [8.008, 0.277, 10.111], [10.461, 9.349, 3.428], [10.313, 8.12, 5.959], [1.858, 0.406, 3.984], [5.598, 7.429, 3.701], [1.545, 3.401, 0.998]], "Sn": [[10.336, 7.626, 2.316], [8.895, 9.151, 4.741], [6.929, 3.968, 4.277], [1.209, 4.641, 2.455], [6.888, 6.991, 2.112], [9.542, 6.855, 9.998], [3.641, 3.114, 8.574], [1.209, 6.884, 5.411], [0.09, 0.875, 3.228], [8.342, 1.586, 6.29], [3.903, 6.446, 2.892], [0.728, 1.354, 8.199], [2.515, 7.525, 0.085], [4.691, 9.811, 0.788], [3.589, 4.018, 5.402]], "Zn": [[3.657, 6.395, 7.667], [10.198, 3.741, 5.154], [5.969, 2.804, 0.801], [8.706, 3.529, 9.174], [8.878, 6.642, 6.691], [8.514, 4.692, 1.316], [2.405, 9.379, 3.091], [6.478, 3.903, 7.222], [6.502, 0.888, 8.902], [5.638, 9.396, 3.888], [0.762, 8.779, 7.829], [6.154, 6.582, 5.508], [0.696, 9.789, 0.174], [8.66, 9.671, 8.736], [3.517, 10.61, 8.706], [9.236, 1.592, 0.348], [7.542, 1.31, 3.283], [3.627, 8.622, 5.965], [5.068, 1.19, 6.068], [4.401, 1.523, 2.979], [0.74, 4.098, 10.078], [1.102, 4.565, 7.377], [6.317, 9.048, 6.854], [8.141, 9.813, 1.096], [2.323, 1.153, 5.636], [4.74, 5.462, 10.551], [2.414, 1.702, 0.748]]}}, "structure_relaxed_by_dft": {"cubic_cell_side_angstrom": 10.619, "positions_angstrom": {"O": [[9.591, 8.568, 0.593], [10.289, 5.73, 1.25], [0.901, 0.67, 1.359], [7.794, 6.351, 0.382], [10.457, 5.381, 6.179], [10.172, 2.394, 6.868], [4.04, 7.946, 1.391], [0.461, 6.225, 3.633], [4.988, 3.671, 9.98], [4.602, 4.337, 7.23], [9.622, 0.418, 5.162], [5.372, 5.615, 1.708], [0.491, 3.023, 3.591], [1.425, 8.405, 1.628], [5.184, 4.96, 4.585], [7.468, 5.131, 6.054], [8.983, 0.819, 2.123], [6.483, 8.967, 1.493], [8.769, 7.75, 8.391], [6.488, 2.413, 5.693], [6.181, 2.601, 2.813], [7.913, 3.149, 0.388], [7.759, 5.241, 3.0], [7.622, 7.991, 5.813], [2.507, 5.911, 1.408], [2.209, 4.522, 8.912], [8.597, 2.809, 4.509], [2.757, 9.57, 10.276], [3.897, 6.756, 9.493], [3.891, 2.139, 4.724], [2.403, 1.676, 9.375], [10.334, 2.385, 9.606], [2.523, 5.53, 6.17], [5.055, 7.481, 6.808], [5.288, 10.023, 9.49], [4.229, 10.18, 2.789], [4.398, 1.36, 0.97], [2.176, 7.873, 6.946], [2.874, 4.726, 3.604], [7.551, 10.561, 7.277], [8.47, 7.8, 3.096], [10.572, 10.21, 8.876], [0.838, 7.466, 9.529], [4.742, 1.515, 7.942], [2.797, 7.71, 4.219], [7.277, 10.3, 4.183], [4.897, 9.962, 5.697], [2.285, 2.877, 6.734], [7.552, 2.546, 8.055], [9.854, 5.049, 9.137], [2.026, 0.075, 7.234], [7.987, 0.286, 10.105], [10.447, 9.339, 3.429], [10.305, 8.128, 5.964], [1.854, 0.393, 4.004], [5.59, 7.421, 3.696], [1.539, 3.383, 1.012]], "Sn": [[10.324, 7.622, 2.316], [8.881, 9.141, 4.74], [6.923, 3.973, 4.278], [1.208, 4.641, 2.453], [6.878, 6.981, 2.106], [9.529, 6.849, 9.984], [3.637, 3.112, 8.572], [1.202, 6.881, 5.407], [0.099, 0.874, 3.233], [8.338, 1.598, 6.287], [3.902, 6.433, 2.89], [0.734, 1.358, 8.193], [2.503, 7.51, 0.08], [4.683, 9.791, 0.772], [3.576, 4.014, 5.397]], "Zn": [[3.644, 6.393, 7.654], [10.205, 3.735, 5.157], [5.961, 2.813, 0.806], [8.695, 3.533, 9.165], [8.853, 6.626, 6.69], [8.51, 4.678, 1.319], [2.403, 9.377, 3.081], [6.462, 3.905, 7.229], [6.486, 0.894, 8.891], [5.635, 9.387, 3.871], [0.76, 8.794, 7.797], [6.146, 6.58, 5.499], [0.688, 9.783, 0.165], [8.637, 9.664, 8.726], [3.522, 10.585, 8.679], [9.227, 1.589, 0.345], [7.549, 1.325, 3.276], [3.622, 8.603, 5.936], [5.077, 1.182, 6.053], [4.401, 1.523, 2.973], [0.727, 4.095, 10.087], [1.081, 4.572, 7.39], [6.298, 9.036, 6.87], [8.131, 9.805, 1.1], [2.335, 1.15, 5.64], [4.734, 5.46, 10.539], [2.426, 1.691, 0.749]]}}, "run_times": ["r²SCAN response to a field in our DFT code, 4 runs (97 to 99 atoms): 26 to 32 s each on one H100."]}